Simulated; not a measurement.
{"formula": "C7H5ClN4O", "space_group": "P2_1/c", "property": "spin–orbit splittings at the band edges", "method": {"name": "r²SCAN with spin–orbit coupling", "program": "dft", "known_error": "In our tests on 11 semiconductors with no atom heavier than tellurium, r²SCAN's split-off energies were typically 5% under the measured ones (in Carrier and Wei, arXiv:cond-mat/0403409), while its gaps are usually too narrow, and its spin splittings have had only one test against measurement (Sakano et al., arXiv:1205.3005)."}, "notes": ["The bands, and so the gap, were made self-consistent with spin–orbit coupling, with no atom moved.", "The crystal has an inversion, which with time reversal keeps every level twofold, so no band's spins are split.", "Coordinates of k are in the reciprocal axes of the conventional cell.", "The remaining notes are on the crystal's structure and ground state.", "In a crystal of molecules, the gap in r²SCAN+rVV10 was typically 35 to 45% narrower than by G₀W₀ in our tests."], "values": {"r²SCAN_gap_without_the_coupling_eV": 3.72, "r²SCAN_gap_with_the_coupling_eV": 3.72, "valence_top_at": "near k = (0.29, 0, −0.58)", "conduction_bottom_at": "near k = (0.5, 0.33, 0)", "valence_spin_splitting_meV": 0, "valence_spin_splitting_coefficient_α_eV_Å": 0, "conduction_spin_splitting_meV": 0, "conduction_spin_splitting_coefficient_α_eV_Å": 0}, "structure": {"cell": {"a": 7.297, "b": 6.109, "c": 17.831, "beta": 100.32}, "sites": [["C", "4e", 0.1435, 0.0305, 0.2251], ["C", "4e", 0.1635, 0.6288, 0.6714], ["C", "4e", 0.225, 0.4981, 0.8011], ["C", "4e", 0.2652, 0.6816, 0.1931], ["C", "4e", 0.3249, 0.6892, 0.8214], ["C", "4e", 0.3291, 0.7291, 0.9617], ["C", "4e", 0.3474, 0.6496, 0.2688], ["H", "4e", 0.066, 0.1791, 0.208], ["H", "4e", 0.0996, 0.6054, 0.6123], ["H", "4e", 0.213, 0.1245, 0.3439], ["H", "4e", 0.2804, 0.558, 0.1511], ["H", "4e", 0.4266, 0.503, 0.2874], ["O", "4e", 0.2275, 0.2099, 0.964], ["N", "4e", 0.3822, 0.2361, 0.0053], ["N", "4e", 0.4079, 0.72, 0.8994], ["N", "4e", 0.4049, 0.2429, 0.5798], ["N", "4e", 0.4572, 0.7445, 0.5236], ["Cl", "4e", 0.1003, 0.7166, 0.9625]], "relaxed_in": "r²SCAN+rVV10", "starting_structure": "a measured one from the Crystallography Open Database"}, "ground_state": {"method": "r²SCAN+rVV10", "program": "dft", "energy_above_hull_meV_per_atom": 482, "magnetic_order": "none"}, "notes_on_the_results": {"notes": ["Without the coupling, neither edge is a threefold level that lies clear of the other bands, so no split-off energy is given."]}, "run_times": {"this_property": ["r²SCAN single point, 2 runs (72 atoms): 23 s (50 k-points) and 35 s (18 k-points) on 16 vCPUs (Intel Xeon).", "r²SCAN single point with band energies, 3 runs (72 atoms, 18 k-points): from 35 s (bands at 41 k-points) to 44 s (bands at 57 k-points) on 16 vCPUs (Intel Xeon), summing to 1.9 min.", "r²SCAN+SOC single point with band energies (72 atoms, 18 k-points, with a search for the band edges over many further k-points): 40 s on 16 vCPUs (Intel Xeon).", "Together these used 57 vCPU-minutes."]}}